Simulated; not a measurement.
{"material": "amorphous Si₆₄Mg₁₄Zn₁₄Al₈ oxide", "family": "silicate glasses and oxynitrides", "design": {"base": "Si", "second": "Al", "second_percent": 8, "third": "Zn", "third_percent": 14, "fourth": "Mg", "fourth_percent": 14, "nitrogen": 0}, "nominal_atomic_percent": {"Al": 2.99, "Mg": 5.22, "O": 62.69, "Si": 23.88, "Zn": 5.22}, "method": "One cell of this glass, which learned potentials quenched from the melt and DFT then relaxed. One cell's values scatter about the glass's. Springs kept the hot anions from pairing. So fast a quench leaves more disorder than a real glass has, and the composition may really crystallise or unmix. VASP then calculated the cells in r²SCAN+rVV10 at one k-point, without spin. A cell counts as relaxed if no force is over 0.15 eV/Å. A learned potential proposes how the ions follow a strain or a field, and directions in which it slides are pinned. That can leave one cell's modulus a fifth too high. The moduli are Voigt's averages, an upper bound. Neighbours are counted within 1.32 times the cation's usual distance to its three nearest anions, and their means are over the cations. The mean bond length averages each kind of bond's median. The formation energy is from the elements' crystals and molecules, whose runs had their own cutoff and k-meshes, with no correction. The electrons' responses are plain r²SCAN's. The spectrum is of independent electrons on a finer mesh, with the empty bands raised by HSE06's shift. Tauc's line is fitted where α is 30,000 to 200,000 per cm, and no gap is given where it ends well below the cells' lowest transitions. The index is at 633 nm, from ε∞ in a finite field, with that spectrum's dispersion.", "check_against_measurements": {"summary": "Against measurements on dense films and bulk glasses of oxides and oxynitrides, this method's mean error, and its root-mean-square error in a change, were: density 1% low and 5% (45 cases); Young's modulus 18% low and 21% (29 cases); index 1% high and 3% (34 cases); dielectric constant κ 3% low and 37% (76 cases); Tauc gap 13% low and 23% (31 cases, and 1 with no value). Over amorphous materials of all sorts, they were 1% high and 2% for 50 bond lengths, and 1% high and 13% for 53 coordination numbers. No formation energy or thermal conductivity was compared.", "properties": {"density": {"bar": "met", "least_change_taken_as_resolved": "12%"}, "Young's modulus": {"bar": "missed, with an error in a change of 21% (23% among films), against a bar of 11% and 64% for predicting no change", "least_change_taken_as_resolved": "26%"}, "refractive index": {"bar": "missed, with an error in a change of 4.1% among films, against a bar of 3.5% and 19% for predicting no change", "least_change_taken_as_resolved": "7%"}, "dielectric constant κ": {"bar": "missed, with an error in a change of 37% (45% among films), against a bar of 15% and 90% for predicting no change", "least_change_taken_as_resolved": "45%"}, "Tauc gap": {"bar": "missed, with an error in a change of 23%, against a bar of 9% and 39% for predicting no change", "least_change_taken_as_resolved": "26%"}, "mean bond length": {"bar": "missed, with an error in a change of 2.7% among films, against a bar of 2% and 22% for predicting no change", "least_change_taken_as_resolved": "4%"}, "mean coordination number": {"bar": "missed, with an error in a change of 13% (15% among films), against a bar of 10% and 69% for predicting no change", "least_change_taken_as_resolved": "17%"}}}, "atoms_in_the_cell": {"Al": 4, "Mg": 5, "O": 64, "Si": 24, "Zn": 5}, "density_g_per_cm3": 2.736, "youngs_modulus_gpa": 76.191, "mean_coordination": 4.053, "mean_bond_length_angstrom": 1.741, "formation_energy_ev_per_atom": -2.839, "bulk_modulus_gpa": 47.835, "shear_modulus_gpa": 30.858, "failures": [], "structure_from_the_learned_potential": {"cubic_cell_side_angstrom": 11.165, "positions_angstrom": {"Al": [[10.619, 2.694, 2.662], [3.877, 10.873, 10.27], [6.532, 1.665, 1.942], [6.73, 9.223, 5.59]], "Mg": [[0.346, 8.57, 1.532], [8.67, 3.458, 5.379], [6.152, 10.372, 8.711], [10.564, 8.326, 4.284], [8.974, 6.781, 5.935]], "O": [[9.922, 7.349, 8.46], [9.658, 4.987, 6.18], [0.487, 5.607, 10.733], [5.162, 4.756, 2.88], [3.604, 1.351, 10.682], [11.03, 10.117, 8.901], [7.412, 7.026, 9.025], [7.091, 10.5, 6.721], [5.647, 2.519, 0.783], [10.048, 5.5, 1.598], [1.243, 10.411, 2.178], [10.677, 7.864, 6.16], [9.795, 0.147, 10.823], [3.335, 9.764, 3.61], [1.147, 2.959, 2.814], [0.324, 10.272, 4.709], [6.828, 4.638, 5.046], [9.271, 4.647, 10.217], [2.224, 10.591, 6.686], [2.699, 5.623, 3.164], [1.837, 1.192, 4.73], [5.443, 8.532, 8.137], [2.314, 10.22, 9.808], [5.5, 3.357, 6.902], [3.486, 3.922, 0.178], [8.094, 0.862, 1.477], [8.283, 1.73, 6.006], [0.618, 8.522, 10.9], [5.758, 5.923, 7.28], [5.168, 3.102, 9.473], [0.072, 0.958, 6.675], [10.439, 1.042, 3.246], [8.939, 0.298, 8.234], [6.997, 2.813, 3.192], [0.831, 7.574, 3.121], [9.612, 3.931, 3.58], [9.299, 7.091, 10.957], [0.56, 3.436, 6.376], [3.459, 3.132, 3.968], [10.156, 2.511, 1.003], [3.823, 10.053, 1.085], [9.366, 6.724, 3.956], [7.606, 5.453, 2.671], [5.829, 0.076, 2.24], [10.12, 2.852, 8.388], [4.293, 10.971, 8.472], [3.056, 1.055, 2.48], [6.661, 8.967, 1.389], [1.344, 8.194, 8.319], [6.625, 1.3, 8.132], [8.537, 9.315, 9.605], [0.659, 5.864, 7.46], [4.919, 9.091, 5.536], [7.603, 3.711, 8.388], [8.354, 2.224, 10.336], [7.547, 9.159, 4.056], [2.731, 7.597, 4.924], [5.612, 10.459, 10.668], [1.511, 2.17, 8.542], [4.258, 5.137, 5.301], [0.82, 5.613, 4.895], [10.068, 9.603, 2.667], [7.339, 7.749, 6.447], [4.91, 7.544, 3.403]], "Si": [[6.419, 7.319, 7.769], [1.136, 0.146, 5.752], [9.25, 5.445, 2.987], [6.193, 2.871, 8.298], [8.898, 3.372, 9.321], [7.833, 0.736, 7.121], [5.567, 10.122, 1.098], [10.124, 5.668, 11.137], [4.0, 8.451, 4.322], [0.138, 7.399, 7.585], [3.835, 4.68, 3.788], [8.792, 7.694, 9.548], [6.618, 4.348, 3.374], [4.441, 2.712, 10.905], [2.897, 10.635, 2.345], [0.276, 2.337, 7.559], [11.094, 10.78, 3.177], [9.591, 10.575, 9.394], [2.318, 2.116, 3.488], [1.75, 6.616, 4.029], [5.561, 4.781, 6.165], [9.143, 1.461, 0.363], [1.07, 9.234, 9.581], [0.124, 4.972, 6.217]], "Zn": [[8.054, 10.216, 2.476], [1.909, 4.582, 10.974], [6.69, 7.748, 2.907], [2.567, 0.692, 8.298], [3.868, 9.576, 7.17]]}}, "structure_relaxed_by_dft": {"cubic_cell_side_angstrom": 11.102, "positions_angstrom": {"Al": [[10.558, 2.702, 2.645], [3.876, 10.802, 10.228], [6.503, 1.635, 1.951], [6.696, 9.149, 5.561]], "Mg": [[0.301, 8.518, 1.505], [8.601, 3.448, 5.357], [6.132, 10.313, 8.669], [10.475, 8.304, 4.265], [8.913, 6.747, 5.914]], "O": [[9.882, 7.289, 8.444], [9.591, 4.959, 6.154], [0.487, 5.567, 10.639], [5.131, 4.74, 2.834], [3.577, 1.342, 10.63], [10.984, 10.058, 8.823], [7.366, 6.972, 9.011], [7.054, 10.424, 6.691], [5.634, 2.496, 0.787], [10.025, 5.458, 1.598], [1.238, 10.359, 2.144], [10.609, 7.828, 6.134], [9.778, 0.162, 10.762], [3.319, 9.715, 3.593], [1.149, 2.962, 2.785], [0.31, 10.206, 4.672], [6.777, 4.638, 5.017], [9.185, 4.647, 10.154], [2.215, 10.523, 6.655], [2.666, 5.6, 3.097], [1.826, 1.177, 4.693], [5.389, 8.48, 8.131], [2.321, 10.15, 9.77], [5.426, 3.325, 6.839], [3.466, 3.901, 0.243], [8.054, 0.85, 1.46], [8.24, 1.719, 5.96], [0.595, 8.45, 10.816], [5.695, 5.874, 7.275], [5.114, 3.108, 9.423], [0.05, 0.939, 6.634], [10.375, 1.05, 3.217], [8.888, 0.313, 8.195], [6.964, 2.792, 3.193], [0.798, 7.547, 3.09], [9.552, 3.912, 3.576], [9.245, 7.069, 10.945], [0.56, 3.398, 6.307], [3.453, 3.122, 3.955], [10.089, 2.538, 0.989], [3.818, 9.977, 1.067], [9.303, 6.701, 3.941], [7.565, 5.438, 2.642], [5.804, 0.048, 2.259], [10.053, 2.859, 8.325], [4.285, 10.927, 8.433], [3.058, 1.058, 2.449], [6.662, 8.886, 1.385], [1.375, 8.141, 8.255], [6.575, 1.296, 8.082], [8.495, 9.271, 9.562], [0.673, 5.816, 7.41], [4.895, 9.025, 5.515], [7.536, 3.707, 8.312], [8.289, 2.213, 10.26], [7.544, 9.07, 4.047], [2.706, 7.549, 4.889], [5.619, 10.406, 10.614], [1.495, 2.168, 8.503], [4.211, 5.149, 5.255], [0.799, 5.571, 4.839], [10.001, 9.552, 2.625], [7.286, 7.69, 6.442], [4.904, 7.503, 3.369]], "Si": [[6.365, 7.264, 7.763], [1.126, 0.133, 5.719], [9.21, 5.421, 2.977], [6.129, 2.861, 8.238], [8.827, 3.371, 9.252], [7.785, 0.73, 7.076], [5.56, 10.037, 1.1], [10.066, 5.638, 11.076], [3.984, 8.397, 4.294], [0.15, 7.348, 7.548], [3.804, 4.673, 3.743], [8.744, 7.651, 9.52], [6.577, 4.328, 3.347], [4.415, 2.698, 10.864], [2.891, 10.574, 2.318], [0.266, 2.322, 7.507], [11.03, 10.727, 3.14], [9.555, 10.523, 9.339], [2.314, 2.11, 3.46], [1.722, 6.586, 3.983], [5.498, 4.765, 6.129], [9.094, 1.467, 0.352], [1.083, 9.175, 9.514], [0.121, 4.934, 6.169]], "Zn": [[8.019, 10.135, 2.456], [1.891, 4.544, 10.944], [6.708, 7.628, 2.888], [2.589, 0.725, 8.254], [3.844, 9.508, 7.152]]}}, "run_times": ["melt and quench on the learned potential PET-MAD-S 1.6 (with VASP's single points, to correct its pressure), 6 runs (99 to 102 atoms): 2,968 to 6,028 s each on 4 vCPUs (AMD EPYC, Intel Xeon).", "r²SCAN+rVV10 relaxation in VASP, 6 runs (99 to 102 atoms): 503 to 1,456 s each on 16 vCPUs (AMD EPYC, Intel Xeon).", "r²SCAN response to a field in VASP, 4 runs (99 to 102 atoms): 785 to 2,443 s each on 16 vCPUs (AMD EPYC, Intel Xeon).", "r²SCAN response to a field in VASP (again, by damped steps, as the Born charges had missed their sum rule), 2 runs (99 to 102 atoms): 1,070 to 2,670 s each on 16 vCPUs (AMD EPYC, Intel Xeon).", "r²SCAN+rVV10 force constants in VASP, 4 runs (99 to 102 atoms): 1,160 to 1,916 s each on 16 vCPUs (AMD EPYC, Intel Xeon).", "r²SCAN+rVV10 elastic constants in VASP, 6 runs (99 to 102 atoms): 1,415 to 2,642 s each on 16 vCPUs (AMD EPYC, Intel Xeon).", "HSE06 levels in VASP, 4 runs (99 to 102 atoms): 114 to 654 s each on 16 vCPUs (AMD EPYC, Intel Xeon).", "r²SCAN optical spectrum in VASP, 4 runs (99 to 102 atoms): 414 to 1,578 s each on 16 vCPUs (AMD EPYC, Intel Xeon)."]}